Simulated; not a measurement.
{"formula": "Au2Al", "space_group": "Pnma", "property": "Seebeck coefficient against doping and temperature", "of": {"carriers": "holes"}, "method": {"name": "Boltzmann equation at a constant relaxation time, on HSE06's bands with spin–orbit coupling, as our own script fitted them to its levels and r²SCAN's", "program": "The DFT code and BoltzTraP2 26.3.1", "known_error": "In our tests on five undoped semimetals at 300 K, it had the wrong sign in two, and missed the measured coefficients by 8 to 79 μV/K, while it gave another, Fe₂VAl, a false gap of about 1 eV. In later tests with the DFT code on ScAs and WSi₂, whose bands overlap by over 1 eV, it had the right signs, and missed their small coefficients by up to 7 μV/K. Our only test on a doped crystal whose bands overlap by over 0.1 eV in r²SCAN was Cu₃SbSe₄, which is really a semiconductor, and there it missed measured coefficients by up to 370 μV/K."}, "notes": ["Each mass is that of one parabolic band with as many holes and the same conductivity or Seebeck coefficient. Those are of the holes alone, and count the undoped crystal's own among them.", "The values without an axis are for grains of all orientations side by side.", "While one sign of carrier conducts, the coefficient depends on how the relaxation time changes with energy, and not on its length. The second set of values has scattering in proportion to the density of states, which in doped crystals missed measurements by more, nearly always falling short, and sometimes had the wrong sign. Among undoped semimetals it had the measured sign in CoSi, NbP, NbAs, TaAs and ScAs, but on r²SCAN's bands not in Fe₂VAl.", "Doping only moves the Fermi level in the static crystal's bands, which is crude at 10²¹ per cm³. Phonon drag and polarons are left out, and whether the crystal can be so doped or so heated isn't calculated."], "caution": "Some of these results are doubtful; see the notes after them.", "values": {"seebeck_coefficient_microvolt_per_K": null}, "structure": {"cell": {"a": 6.801, "b": 3.245, "c": 8.959}, "sites": [["Au", "4c", 0.0851, 0.25, 0.1153], ["Au", "4c", 0.1491, 0.25, 0.4231], ["Al", "4c", 0.1333, 0.25, 0.7222]], "relaxed_in": "r²SCAN", "starting_structure": "a calculated one from the Materials Project"}, "ground_state": {"method": "r²SCAN", "program": "dft", "energy_above_hull_meV_per_atom": 5, "magnetic_order": "none"}, "notes_on_the_results": {"notes": ["The interpolation misses further points by about 25 meV, which is more than our check allows. So the figures are only a guide, and aren't counted as this crystal's values.", "The bands are r²SCAN's, corrected by a fit to HSE06's own levels at 63 k-points. Near the edges the fit misses a point that is left out of it by about 17 meV, on average.", "The bands have an overlap of 1.95 eV, against an overlap of 1.81 eV in r²SCAN with spin–orbit coupling. A narrow gap or an overlap can change much with the method, and these results with it. HSE06 was made self-consistent on a thin k-mesh, which can widen a narrow gap by about 0.05 eV.", "Within 0.3 eV of their top, the valence bands have maxima at a point near k = (0.38, 0.22, 0.1) (8 valleys), at a point near k = (0.47, 0.26, 0) (4 valleys, 0.01 eV lower), at a point near k = (0.5, 0.27, 0.5) (2 valleys, 0.05 eV lower) and at a point near k = (0.47, 0.26, 0.35) (2 valleys, 0.08 eV lower). Here k is in the reciprocal axes of the conventional cell. Valleys with a barrier of under 15 meV between them count as one.", "BoltzTraP2 interpolated the bands from 784 k-points that symmetry leaves distinct, and misses further points in and around the overlap by about 25 meV.", "If the real crystal has a gap, even HSE06 may leave it too narrow or closed, since the structure was relaxed without one, which can move the bonds that set it.", "The undoped crystal's own electrons and holes change the coefficient by 10 μV/K or more up to 10²¹ per cm³ at 300 K, up to 10²¹ at 600 K and up to 10²¹ at 900 K, and the second set's often at heavier doping and lower temperature too. Those values hang on the overlap, and on giving electrons and holes the same relaxation time.", "The undoped values hang on the overlap, and the coefficient above all on the assumption that electrons and holes have the same relaxation time. At 300, 600 and 900 K the two sets disagree even in its sign, so the bands alone don't settle it.", "The highest power factor is sought among the dopings of 10¹⁷ to 10²¹ per cm³ that give the coefficient the carriers' own sign, and leave the Fermi level within 0.5 eV of the overlap. At 300, 600 and 900 K it is still rising at one of those limits. At 300, 600 and 900 K its coefficient is under 100 μV/K in size, so the carriers' own conduction of heat would leave a poor thermoelectric."]}, "run_times": {"this_property": ["r²SCAN+SOC single point with band energies, 15 runs (12 atoms, 264 k-points): from 19 s (bands at 9 k-points) to 39 s (bands at 85 k-points) on 16 vCPUs, summing to 8.1 min.", "Gaussian-process model of a hybrid's correction to the bands, 5 runs: 1 s each on 4 vCPUs (Intel Xeon), summing to 5 s.", "HSE06+SOC single point with band energies, 5 runs (12 atoms, 20 k-points, light settings): from 5.0 min (bands at 9 k-points) to 7.5 min (bands at 12 k-points) on 16 vCPUs (AMD EPYC), summing to 33 min.", "BoltzTraP2, band interpolation and Boltzmann transport (12 atoms, 14 bands, 784 irreducible k-points): 21 s on 4 vCPUs (Intel Xeon).", "BoltzTraP2, band interpolation and search for valleys (12 atoms, 14 bands, 784 irreducible k-points): 17 s on 4 vCPUs (Intel Xeon).", "Together these used 11 vCPU-hours."]}}